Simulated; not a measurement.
{"film": "amorphous Ga–Zn oxide (Ga:Zn = 1:1)", "defect": "one added H", "method": "Plane-wave PAW DFT in VASP 6.6.1, with the potentials In_d, Ga_d_GW, Zn, O and H, at 450 eV, in a periodic amorphous cell of about 72 metal atoms, made self-consistent at the one k-point (¼, ¼, ¼). Each run begins with a rough one in PBEsol, which in a charged cell gives a BRMIX warning, as it starts from neutral atoms. Every run is a single point at a structure that r²SCAN relaxed in our DFT code, in a cell that a learned potential had quenched. A defect's structure is a minimum from a search about one site. It needn't be the lowest there, nor its charge the stable one. The cell has one defect for about 100 O, and a uniform background cancels any charge. Its O are matched to the perfect film's by the least movement, which also names any vacant site, and a distance from the defect is from the nearest of that site and its H. r²SCAN and LAK are meta-GGAs, and HSE06 is a screened hybrid. A shift is a core electron's binding energy, as XPS sees it, less its element's mean in the perfect cell. An initial-state shift has no hole, and is that of the depth of r²SCAN's 1s level, for the metals too. A shift with the hole comes from the cost in total energy of taking an electron from one atom's O 1s, In 3d, Ga 2p or Zn 2p shell and out of the cell, while the valence electrons relax, without spin, and the atoms and the other core electrons are held. That cost less the 1s level's depth is set against its mean over eight O, or two atoms of that metal, drawn at random from the perfect cell, and the difference is added to the initial-state shift. A defect's cell is aligned with the perfect one on the levels of the half of the atoms that lie furthest from the defect. The atoms described are any hydroxyl's O, the nearest metal to any H on metal and, where electrons are trapped, the nearby metal or pair of metals whose spheres gain most s electrons in r²SCAN. Beside an H, those must also match the metals that hold the electrons in our DFT code. If that leaves no O or no metal, the most changed one is added, which is that within 4 Å whose 1s level the defect moves most, up or down. In, Ga and Zn count as bonded to O within 2.65, 2.35 and 2.5 Å, and to H within 2.45, 2.2 and 2.25, and H to O within 1.3.", "film's_making": "The film is modelled by 8 cubic, periodic and stoichiometric cells of 162 atoms, with no surface and no hydrogen of their own. A learned potential cooled each from a melt, at 10 K/ps from 1,900 to 700 K, at no pressure. r²SCAN relaxed the cells to zero pressure, though a cube keeps a shear stress of about 1 GPa, and aged them: it put a vacancy (neutral, and +2) or a proton at each O, or a hydride beside each metal atom, relaxed, undid that and relaxed again, and kept any form that was over 0.04 eV lower with no O–O or metal–metal bond. A wider search can still find lower ones. A sputtered or ALD film isn't made so, and its structure may differ.", "known_errors": "An initial-state shift can have the wrong sign beside a defect: in our first 450 or so defects, r²SCAN's hole added 0.4 to 1.0 eV at a hydroxyl, and took 0.3 to 1.0 eV from a metal with trapped electrons, 0.2 ± 0.1 from a hydride's metal and 0.1 ± 0.2 from an O beside a vacancy. Beside a charged defect that was alone, with no free carriers, the shifts would be roughly 0.2 eV higher for each positive charge and lower for each negative one, which can be 100% of them, and that isn't added. The few drawn atoms leave the zero of the shifts with a hole unsure by about 0.04 eV, or 8% of a shift of 0.5 eV. In five defects' cells, a cutoff of 600 eV or four k-points moved r²SCAN's shifts by at most 0.01 eV, or 2% of their mean size. Between gases, such shifts were within about 5% of those of PySCF with all electrons, though each metal had only two or three gases. No larger cell was tried, and no second code has repeated a film.", "lab_check": "Against hydroxyls' measured O 1s shifts in eight crystalline hydroxides and oxyhydroxides, r²SCAN's were 14% (0.16 eV) off on average, mostly too small, which passes our bar of 25%. LAK's and HSE06's were 12% off. In amorphous InGaZnO₄, ZnGa₂O₄ and ZnAl₂O₄, seven separations of O 1s from a metal's line, less the same in that metal's own oxide, were 92% (0.23 eV) off in r²SCAN, which misses that bar, though the sources themselves scatter by 0.1 to 0.3 eV. The shifts of metal–metal bonds in GaSe and InSe had the right sign and were 33% too small, but are too few for a test. No shift at a vacancy or a hydride was checked.", "series": "XPS shifts: added H atoms in amorphous Ga–Zn oxide (Ga:Zn = 1:1)", "cell": {"name": "cell 3, site 89", "atoms_with_no_defect": "Ga36 Zn36 O90", "side_Å": 12.71, "film's_density_g/cm³": 5.17}, "charge": "−1", "hydrogen_is": "a hydroxyl", "atoms_within_4_Å_of_the_defect_or_described_below,_by_their_numbers_in_this_cell,_xyz_in_Å": "H 162: 0.00 0.00 0.00; O 120: 0.97 -0.19 -0.29; O 109: -1.39 0.50 0.41; Zn 70: 1.37 1.73 0.15; Zn 58: -1.64 -1.42 0.67; Zn 65: 0.60 -0.10 -2.30; Zn 60: 1.62 -1.84 0.60; Zn 67: -1.07 1.76 1.92; O 102: 0.79 2.15 1.91; O 114: 0.64 2.72 -1.44; Zn 64: -3.00 0.79 -0.60; O 89: 0.11 -3.15 0.27; O 74: -0.97 0.88 -2.97; O 96: -1.17 -1.62 2.56; O 73: -0.06 -1.92 -2.70; Ga 12: -1.03 2.48 -2.14; Zn 36: 0.18 -3.48 -1.66; O 121: 1.92 -2.36 2.47; O 87: 3.07 2.47 -0.40; O 113: -2.58 2.77 -1.27; Ga 16: -2.58 -3.08 -0.68", "about_this_form": ["Its H is bonded as at charge +1, and metals nearby trap the two further electrons. Except in Ga-rich films with no In, such forms nearly always lie over their site's form at +1 in HSE06, even with the Fermi level at the conduction edge.", "The film doesn't go back once this defect is undone, so its changes include a lasting rearrangement."], "atoms": [{"line": "O 1s of atom 120", "is": "a hydroxyl's O", "neighbours_(and_how_many_O_each_metal_has)": "Zn at 1.99 Å (4 O), Zn at 2.01 Å (4 O), Zn at 2.04 Å (4 O); H at 1.028 Å", "from_the_defect_Å": 1.03, "in_the_perfect_film": "Zn at 1.92 Å (4 O), Zn at 1.96 Å (4 O), Zn at 1.99 Å (4 O), Zn at 2.03 Å (4 O)", "moved_from_there_Å": 0.34, "initial-state_shift_in_r²SCAN_eV": 0.99, "of_which_the_change_from_the_perfect_film_eV": 0.57, "shift_with_the_hole_eV": {"r²SCAN": 1.24, "LAK": 1.32, "HSE06": 1.25}}, {"line": "Ga 2p of atom 16", "is": "a metal with a share of the trapped electrons", "neighbours": "O at 1.83, 1.91 and 1.97 Å; nearest metal Zn at 2.34 Å", "from_the_defect_Å": 4.07, "in_the_perfect_film": "O at 1.81, 1.81, 1.87 and 1.90 Å; nearest metal Ga at 2.95 Å", "moved_from_there_Å": 0.08, "s_electrons_gained_in_r²SCAN": 0.13, "initial-state_shift_in_r²SCAN_eV": -0.14, "of_which_the_change_from_the_perfect_film_eV": -0.07, "shift_with_the_hole_eV": {"r²SCAN": -0.51, "LAK": -0.56, "HSE06": -0.56}}, {"line": "Zn 2p of atom 58", "is": "a metal with a share of the trapped electrons", "neighbours": "O at 1.95, 1.96 and 2.50 Å; nearest metal Ga at 2.34 Å", "from_the_defect_Å": 2.27, "in_the_perfect_film": "O at 1.88, 1.93, 1.99 and 2.07 Å; nearest metal Zn at 2.63 Å", "moved_from_there_Å": 1.0, "s_electrons_gained_in_r²SCAN": 0.12, "initial-state_shift_in_r²SCAN_eV": 0.87, "of_which_the_change_from_the_perfect_film_eV": 0.84, "shift_with_the_hole_eV": {"r²SCAN": 0.28, "LAK": 0.26, "HSE06": 0.2}}], "other_atoms_within_4_Å": {"columns": "the atom (and its neighbours), its distance from the defect in Å, its initial-state shift in r²SCAN, and the change in that from the perfect film, in eV", "rows": ["O 109 (Zn3, was GaZn2) 1.54 -0.25 0.24", "Zn 70 (4 O) 2.22 0.10 0.04", "Zn 65 (4 O) 2.38 -0.29 0.06", "Zn 60 (4 O) 2.52 0.11 -0.14", "Zn 67 (4 O, was 3 O) 2.82 -0.12 -0.70", "O 102 (GaZn2) 2.98 -0.20 -0.10", "O 114 (Ga2Zn) 3.15 0.10 0.00", "Zn 64 (4 O) 3.16 -0.03 0.72", "O 89 (GaZn3) 3.17 -0.17 -0.09", "O 74 (GaZn2) 3.25 -0.67 -0.18", "O 96 (Ga2Zn) 3.25 -0.12 0.07", "O 73 (GaZn2) 3.32 -0.37 0.01", "Ga 12 (4 O) 3.43 -0.30 -0.17", "Zn 36 (4 O) 3.86 0.07 -0.04", "O 121 (GaZn2) 3.92 -0.59 0.08", "O 87 (Ga2Zn2) 3.96 0.02 0.15", "O 113 (Ga2Zn, was Ga3) 3.99 -0.24 -0.15"]}, "initial-state_shifts_in_r²SCAN_of_the_cell's_89_O_other_than_a_hydroxyl's": {"mean_change_from_the_perfect_film_of_the_10_within_4_Å_eV": 0.0, "greatest_eV": {"here": 1.08, "at_the_same_sites_in_the_perfect_film": 1.06}, "number_over_+0.8_eV": {"here": 3, "at_the_same_sites_in_the_perfect_film": 5}}, "rough_addition_to_the_shifts_beside_the_defect_if_it_were_alone,_with_no_background_or_free_carriers,_as_a_point_charge_in_the_film's_calculated_static_permittivity_eV": -0.25, "mean_seconds_for_one_hole_on_16_vCPUs,_with_the_last_two_starting_from_r²SCAN's_orbitals": {"the start in PBEsol": 253, "r²SCAN": 300, "LAK": 302, "HSE06": 2634}, "run_times": ["r²SCAN ground state, with core levels and field gradients, in VASP, 2 runs (162 to 163 atoms): 385 to 862 s each on 16 vCPUs (Intel Xeon).", "single points with a core hole in r²SCAN, then LAK, then HSE06, in VASP, 3 runs (163 atoms): 2,926 to 3,857 s each on 16 vCPUs (AMD EPYC, Intel Xeon).", "LAK ground state, with core levels and field gradients, in VASP (163 atoms): 1,051 s on 16 vCPUs (Intel Xeon).", "HSE06 ground state, with core levels and field gradients, in VASP (163 atoms): 3,032 s on 16 vCPUs (AMD EPYC)."]}